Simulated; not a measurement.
{"formula": "TaAu3", "space_group": "P4/mmm", "property": "electric field gradients and quadrupole couplings", "method": {"name": "r²SCAN", "program": "dft", "known_error": "These runs use's own PAW data, which differ from the ground state's."}, "notes": ["The gradients are for atoms at rest. Vzz is the tensor's principal value of largest size. A coupling is the size of eQVzz/h, for the isotope's tabulated quadrupole moment Q (Stone, IAEA, INDC(NDS)-0833, 2021). A site's number counts its element's sites in the structure's order.", "Spin–orbit coupling is left out, which can move the gradients at and beside Ta and Au. In our tests it moved some heavy elements' by next to nothing, and Bi's in Bi₂Se₃ by over half."], "caution": "Some of these results are doubtful; see the notes after them.", "values": {"sites": {"Ta": {"Vzz_1e21_V_per_m2": 11.2, "asymmetry": 0.0, "isotope": "181Ta", "quadrupole_coupling_size_MHz": 858, "highest_NQR_line_MHz": 184}, "Au1": {"Vzz_1e21_V_per_m2": 8.78, "asymmetry": 0.0, "Vzz_axis": "along c", "isotope": "197Au", "quadrupole_coupling_size_MHz": 116, "highest_NQR_line_MHz": 58.0}, "Au2": {"Vzz_1e21_V_per_m2": -6.53, "asymmetry": 0.0, "Vzz_axis": "along c", "isotope": "197Au", "quadrupole_coupling_size_MHz": 86.4, "highest_NQR_line_MHz": 43.2}}}, "structure": {"cell": {"a": 2.93, "c": 8.128}, "sites": [["Ta", "1a", 0, 0, 0], ["Au", "1b", 0, 0, 0.5], ["Au", "2h", 0.5, 0.5, 0.2423]], "relaxed_in": "r²SCAN", "starting_structure": "a calculated one from the Alexandria database"}, "ground_state": {"method": "r²SCAN", "program": "dft", "energy_above_hull_meV_per_atom": 2, "magnetic_order": "none"}, "notes_on_the_results": {"notes": ["By Löwdin's projections in the DFT code, Au1's d orbitals hold 9.77 electrons, and dxy + dx²−y² − (dxz + dyz)/2 − dz² is +0.01, with z along the axis of Vzz; Au2's d orbitals hold 9.60 electrons, and dxy + dx²−y² − (dxz + dyz)/2 − dz² is +0.04, with z along the axis of Vzz. These counts move charge from anions to cations, so they compare only between sites with like neighbours, and to about 0.03 electron. A positive imbalance makes Vzz more positive, but uneven p orbitals, which aren't counted, often outweigh it.", "The gradient at Au1 and Au2 is less sure than the known error says. Those of linear gold(I) were 11 to 38% too small, and those of square-planar gold(III) up to 1.9 mm/s off, most of all where the measured one is near zero.", "At Ta, a coarser mesh of k-points may change the gradient by up to a quarter, or by 0.04 × 10²¹ V/m² where it is small."]}, "run_times": {"this_property": ["r²SCAN single point with electric field gradients (4 atoms, 14,400 k-points): 1.8 min on 4 vCPUs (Intel Xeon).", "r²SCAN single point with electric field gradients on a coarser k-mesh as a check (4 atoms, 5,488 k-points): 34 s on 4 vCPUs (Intel Xeon).", "r²SCAN single point (4 atoms, 3,072 k-points): 23 s on 4 vCPUs (AMD EPYC).", "Together these used 11 vCPU-minutes."]}}